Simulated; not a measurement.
{"formula": "LuRuB2", "space_group": "Pnma", "property": "Mössbauer parameters", "of": {"nucleus": "99Ru"}, "method": {"name": "r²SCAN", "program": "dft", "known_error": "In our tests its isomer shifts missed 11 measured ones by 0.06 mm/s on average, of a range of 1.9."}, "notes": ["The parameters are for atoms at rest. Velocities are for the γ ray of 89.4 keV. The coupling is eQVzz, for the excited level's tabulated quadrupole moment Q of +231 mb (Stone, IAEA, INDC(NDS)-0833, 2021).", "The isomer shift is against Ru metal, from the density at the nucleus by a straight line that is fitted to the measured shifts of 11 sites. Four of those are complex ions, which we calculated in salts of our own choice. We haven't compared this nucleus's calculated couplings with measured ones.", "Spin–orbit coupling is left out, which can move the gradients at and beside Lu. In our tests it moved some heavy elements' by next to nothing, and Bi's in Bi₂Se₃ by over half.", "Where the asymmetry is near 1, the signs and Vzz's axis say little."], "structure": {"cell": {"a": 5.788, "b": 5.237, "c": 6.26}, "sites": [["Lu", "4c", 0.0107, 0.25, 0.1665], ["Ru", "4c", 0.1806, 0.25, 0.6808], ["B", "8d", 0.1363, 0.583, 0.4633]], "relaxed_in": "r²SCAN", "starting_structure": "a measured one from the Crystallography Open Database"}, "values": {"sites": {"Ru": {"isomer_shift_mm_per_s": -0.17, "quadrupole_coupling_mm_per_s": 0.45, "Vzz_1e21_V_per_m2": 5.85, "asymmetry": 0.87, "Vzz_axis": "at 59° to its shortest bond (to B)"}}}, "ground_state": {"method": "r²SCAN", "program": "dft", "energy_above_hull_meV_per_atom": 0, "magnetic_order": "none"}, "notes_on_the_results": {"notes": ["By Löwdin's projections, Ru's d orbitals hold 7.13 electrons, and dxy + dx²−y² − (dxz + dyz)/2 − dz² is −0.23, with z along the axis of Vzz. These counts move charge from anions to cations, so they compare only between sites with like neighbours, and to about 0.03 electron. A positive imbalance makes Vzz more positive, but uneven p orbitals, which aren't counted, often outweigh it."]}, "run_times": {"this_property": ["r²SCAN single point with electric field gradients, 2 runs (16 atoms): 14 s (490 k-points) and 20 s (1,008 k-points) on 16 vCPUs (AMD EPYC).", "r²SCAN single point (16 atoms, 490 k-points): 23 s on 16 vCPUs (Intel Xeon).", "Together these used 15 vCPU-minutes."]}}